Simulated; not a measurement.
{"formula": "Y7Sc", "space_group": "Fm-3m", "property": "altermagnetism and spin splitting", "method": {"name": "r²SCAN", "program": "dft", "known_error": "Its classing of a given order agreed with a second analysis for all 137 antiferromagnets in our tests, so it is as sure as the calculated order and structure."}, "caution": "The crystal's structure or ground state is in some doubt; see the notes after the results.", "structure": {"cell": {"a": 10.166}, "sites": [["Y", "4a", 0, 0, 0], ["Y", "24d", 0, 0.25, 0.25], ["Sc", "4b", 0.5, 0.5, 0.5]], "relaxed_in": "r²SCAN", "starting_structure": "a calculated one from the Alexandria database"}, "values": {"is_altermagnet": false, "largest_spin_moment_within_a_sphere_μB": 0.84}, "ground_state": {"method": "r²SCAN", "program": "dft", "energy_above_hull_meV_per_atom": 76, "magnetic_order": "antiferromagnetic"}, "notes_on_the_results": {"notes": ["In the calculated order, spins are parallel out to 3.59 Å, and opposed in half of the Sc–Y2 pairs at 6.23 Å and in half of the Y2–Y2 pairs at 6.23 Å. An element's sites are numbered as they come in the structure. The real crystal's pattern can be another.", "It isn't an altermagnet, since a translation takes one spin's atoms to the other's, which makes the two spins' bands the same at every k-point. None of the orders that were searched is one.", "The remaining notes are on the crystal's structure and ground state.", "Only some starts reach its moments, and DFT often gives such a metal moments that the real one lacks, so this one's may not be real.", "In its magnetic order, a distortion strains the crystal by up to 0.2%, which is averaged out in the structure that is given."]}}